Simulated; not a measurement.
{"series": "Al(CH3)3* + RhCl(PF3)2* → Al(CH3)3Cl* + Rh(PF3)2*, on the clean faces of conductors", "what_changes": "the face", "about": "These values are gathered from the members' own records, and the series may have further members that aren't given here. A pair of members is compared in the methods that have both. The methods disagree on it if two put it in opposite orders, each by more than any stated margin, and it's otherwise too close to tell if one is within that margin. Signs are counted likewise. A percentage is null where the mean size is within the margin. Agreement between methods doesn't show that they're right.", "quantities": [{"quantity": "the reaction's energy, in eV", "methods_and_checks": ["Plane-wave PAW DFT. rev-vdW-DF2 made the structures and vibrations, from starts that learned potentials proposed, and r²SCAN+rVV10, optB88-vdW and RPBE are single points on those structures. optB88-vdW is close kin to rev-vdW-DF2, so their agreement shows little, and RPBE has no dispersion, so it binds large fragments too weakly. A star marks what is adsorbed. Each fragment is alone in its cell on a clean face, where a film that grows is crowded and rough. Energies are electronic, with no zero-point energy unless they say so. Against 9 binding energies of H, O and small molecules on Ru, Rh and Ir, derived from measurements, the mean absolute error was 0.33 eV (29% of the mean size) in rev-vdW-DF2, 0.49 (43%) in r²SCAN+rVV10, 0.33 (29%) in optB88-vdW and 0.29 (25%) in RPBE. In rev-vdW-DF2, all of them were too strong. RPBE's error is mostly that of NH₃ and two alkanes, which it binds too weakly or not at all. In rev-vdW-DF2, 7 differences between them of over 0.2 eV (0.61 on average) were 25% off, and 100% had the right sign. So rev-vdW-DF2 missed our pass mark (0.2 eV and 25%, with differences under 50% off and 85% right in sign). Trends between faces are barely tested. No measured case had a halogen, a precursor or a large ligand, or was on Mo or a compound. In all 26 whole reactions that were checked against tabulated enthalpies (of metal halides, carbonyls and RuO₄), all four methods put the way from the gaseous precursor to the film too far uphill, by a mean 1.6 to 1.9 eV a molecule (47% to 57% of the mean size). Their spread doesn't show this error, and how it's shared among the steps is unknown."], "members": [{"member": "Rh(100)", "note": "RhCl(PF3)2* is 0.17 eV higher in rev-vdW-DF2 in the lowest pose found with no bond past the usual limit. Rh(PF3)2* has a ligand that touches its Rh only by another atom than the usual P, which is 3.09 Å away. Rh(PF3)2* has a ligand that touches its Rh only by another atom than the usual P, which is 3.09 Å away.", "rev-vdW-DF2": 1.09, "r²SCAN+rVV10": 1.25, "optB88-vdW": 0.93, "RPBE": 0.71}, {"member": "Rh(111)", "note": "Al(CH3)3Cl* has a pose 1.26 eV lower in rev-vdW-DF2 that counts as broken, though its Al–C distance is only 2.71 Å, so its energy depends on where a bond is taken to end.", "rev-vdW-DF2": 1.27, "r²SCAN+rVV10": 1.58, "optB88-vdW": 1.09, "RPBE": 0.53}, {"member": "Rh(211)", "note": "RhCl(PF3)2* is 0.16 eV higher in rev-vdW-DF2 in the lowest pose found with no bond past the usual limit. Al(CH3)3Cl* has a pose 0.72 eV lower in rev-vdW-DF2 that counts as broken, though its Al–C distance is only 2.72 Å, so its energy depends on where a bond is taken to end.", "rev-vdW-DF2": 0.71, "r²SCAN+rVV10": 0.88, "optB88-vdW": 0.51, "RPBE": 0.05}, {"member": "RhAl(110)", "note": "Al(CH3)3Cl* has a pose 0.47 eV lower in rev-vdW-DF2 that counts as broken, though its Al–C distance is only 2.76 Å, so its energy depends on where a bond is taken to end.", "rev-vdW-DF2": -0.35, "r²SCAN+rVV10": -0.42, "optB88-vdW": -0.36, "RPBE": -0.29}], "agreement": {"margin": 0.05, "all methods but RPBE": {"on_each_member's_sign": {"agree": 4, "disagree": 0}, "on_each_pair's_order": {"agree": 6, "disagree": 0}}, "all methods": {"on_each_member's_sign": {"agree": 3, "disagree": 0, "too_close_to_tell": 1}, "on_each_pair's_order": {"agree": 5, "disagree": 1}}, "r²SCAN+rVV10 against rev-vdW-DF2": {"on_each_member's_sign": {"agree": 4, "disagree": 0}, "on_each_pair's_order": {"agree": 6, "disagree": 0}, "mean_difference": 0.143, "mean_absolute_difference_as_percent_of_the_mean_size": 20.8, "mean_absolute_difference_in_changes_between_members_as_percent_of_their_mean_size": 21.9}, "optB88-vdW against rev-vdW-DF2": {"on_each_member's_sign": {"agree": 4, "disagree": 0}, "on_each_pair's_order": {"agree": 6, "disagree": 0}, "mean_difference": -0.137, "mean_absolute_difference_as_percent_of_the_mean_size": 16.1, "mean_absolute_difference_in_changes_between_members_as_percent_of_their_mean_size": 11.3}, "RPBE against rev-vdW-DF2": {"on_each_member's_sign": {"agree": 3, "disagree": 0, "too_close_to_tell": 1}, "on_each_pair's_order": {"agree": 5, "disagree": 1}, "mean_difference": -0.43, "mean_absolute_difference_as_percent_of_the_mean_size": 53.8, "mean_absolute_difference_in_changes_between_members_as_percent_of_their_mean_size": 51.1}}}]}